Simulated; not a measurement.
{"material": "Ta₂Co on 6H-SiC(0001)", "family": "contacts to silicon carbide", "design": {"semiconductor": "6H-SiC", "face": "(0001)", "contact": "Ta2Co"}, "name": "Ta₂Co on 6H-SiC(0001)", "semiconductor": "6H-SiC", "semiconductor_face": "(0001)", "contact": "Ta2Co", "contact_structure": "relaxed from COD 1524529", "contact_space_group": "I4/mcm", "spin": "none, so any magnetic order is left out", "terminating_element": null, "segregated_element": null, "method": "Periodic cells of alternating semiconductor and contact, each with two interfaces and its own orientation of the contact, which takes the strain. The learned potential PET-MAD chose each cell's endings and arrangement. Our DFT code then relaxed all but the semiconductor's middle in r²SCAN (PAW, 480 eV). A barrier joins r²SCAN's Fermi level to the bulk's HSE06 band edges through the electrostatic potential in that middle, with spin–orbit coupling in the valence edge. It is the named face's, and the interface energy is the mean of that face's and the opposite one's. The interface energy is against the bulk semiconductor and the strained contact, whose strain energy is the learned potential's, at the chemical potentials given, which are in the middle of any range that is left free, and against the pure element for any added atoms. That with no reservoir has each cell at the potentials that favour it least, of those that the two crystals allow. A relaxation has settled once its forces are under 0.12 eV/Å and the next step promises under 0.03 eV, or once they are under 0.35 eV/Å and two steps have gained under 0.03 eV.", "check_against_measurements": {"summary": "This method failed its comparison with measurements on such contacts. Against 8 published barriers of cleanly laid or reacted contacts on bare 6H-SiC, it was 0.39 eV off (root mean square), and 0.18 eV too high on average. Seven more, on oxygen-covered 3C-SiC, were 0.71 eV too low. Over all 15, the difference between two contacts was 0.51 eV off, which is worse than the 0.41 eV of predicting none, and had the right sign in only 12 of 23 pairs that differ by 0.2 eV or more. Most compounds, and interface energies, are unchecked. The calculated gaps are 0.11 to 0.14 eV under the measured ones in Hara's thesis (Kyoto University). So these values are this method's, and aren't known to be a real contact's.", "properties": {}}, "notes": ["with one cell, the barrier is that of the arrangement found, and another search could give a different one", "on this polar face the barrier is rough, as the potential's slope in the semiconductor's middle is followed in a straight line to the face", "every interface is clean and at 0 K; the search lets the outer 3 to 4 Å of each crystal mix, which for a reactive metal can take up most or all of the contact, as that may be only 11 Å thick", "the search is short and can miss the lowest arrangement, and the barriers have no image lowering or band bending", "the k-mesh is shifted to leave out the zone's centre, so states at a band's very edge aren't sampled; a negative barrier means that the Fermi level lies in the band, and its size is rough", "VASP supplied the band edges' small steps from the k-mesh to the true extrema, and the spin–orbit shift", "the search could add or remove outer atoms, so the element that meets the contact needn't be the one that usually ends this face"], "electron_barrier_eV": 0.45, "hole_barrier_eV": 2.46, "hse06_band_gap_eV": 2.91, "interface_energy_J_per_m2": 1.76, "interface_energy_with_no_reservoir_J_per_m2": 2.26, "values_are": "means over the cells", "cells_without_a_result": 0, "barrier_standard_error_eV": 0.27, "barrier_standard_error_is": "from the 0.27 eV by which such a contact's cells usually scatter", "chemical_potentials_against_the_elements_eV": {"Si": -0.36, "C": -0.36, "Ta": -0.14, "Co": -0.28}, "cells": [{"contact_face": "(110)", "contact_strains_percent": [-5.3, -5.3], "area_angstrom2": 57.4, "formula": "C56Co18Si64Ta31", "electron_barrier_eV": 0.45, "hole_barrier_eV": 2.46, "interface_energy_J_per_m2": 1.76, "rough_electron_barrier_at_the_opposite_face_eV": 1.01, "k_mesh": [4, 4, 1], "largest_force_eV_per_angstrom": 0.105, "relaxation_settled": true, "thickest_mixed_layer_angstrom": 0.5, "contact_atoms": 49, "contact_atoms_over_3.6_angstrom_from_the_semiconductors": 31, "structure_from_the_learned_potential": {"lattice_angstrom": [[-1.538, 7.993, 0.0], [-6.153, -5.329, 0.0], [-2.856, -0.233, 34.787]], "species": ["Ta", "Ta", "Ta", "Ta", "Ta", "Ta", "Ta", "Ta", "Ta", "Si", "Co", "Co", "Co", "Co", "Co", "Co", "Si", "Si", "Si", "Si", "Si", "Si", "Si", "C", "C", "C", "C", "C", "C", "C", "Si", "Si", "Si", "Si", "Si", "Si", "Si", "C", "C", "C", "C", "C", "C", "C", "Si", "Si", "Si", "Si", "Si", "Si", "Si", "C", "C", "C", "C", "C", "C", "C", "Si", "Si", "Si", "Si", "Si", "Si", "Si", "C", "C", "C", "C", "C", "C", "C", "Si", "Si", "Si", "Si", "Si", "Si", "Si", "C", "C", "C", "C", "C", "C", "C", "Si", "Si", "Si", "Si", "Si", "Si", "Si", "C", "C", "C", "C", "C", "C", "C", "Si", "Si", "Si", "Si", "Si", "Si", "Si", "C", "C", "C", "C", "C", "C", "C", "Si", "Si", "Si", "Si", "Si", "Si", "Si", "C", "C", "C", "C", "C", "C", "C", "Si", "Si", "Si", "Si", "Si", "Si", "Si", "Ta", "Ta", "Ta", "Ta", "Ta", "Ta", "Ta", "Co", "Co", "Co", "Co", "Co", "Co", "Ta", "Ta", "Ta", "Ta", "Ta", "Ta", "Ta", "Ta", "Ta", "Ta", "Ta", "Ta", "Co", "Co", "Co", "Co", "Co", "Co", "Ta", "Ta", "Ta"], "cartesian_positions_angstrom": [[-1.066, 2.42, -13.889], [-2.464, -1.905, -13.761], [-4.558, -3.787, -13.748], [-1.5, 5.093, -13.648], [-3.069, 0.692, -13.61], [-5.628, 1.6, -13.495], [-3.368, 3.33, -12.216], [-0.44, -0.193, -12.14], [-5.972, -1.964, -11.73], [-3.534, -2.666, -11.599], [-3.037, -0.576, -11.34], [-6.612, 0.294, -11.165], [-4.404, 1.292, -11.178], [-5.912, 3.378, -11.138], [-1.804, 1.68, -11.129], [-2.911, 5.576, -11.119], [-1.675, 4.199, -9.852], [-4.732, -0.584, -9.853], [-6.104, -3.874, -9.824], [-1.522, -0.646, -9.74], [-4.267, 4.184, -9.687], [-6.107, 1.799, -9.668], [-3.195, 2.035, -9.547], [-4.631, -0.859, -7.947], [-1.546, 4.397, -7.921], [-6.138, -3.578, -7.915], [-1.544, -0.858, -7.859], [-4.597, 4.452, -7.854], [-6.155, 1.781, -7.816], [-3.088, 1.776, -7.745], [-4.617, -2.648, -7.313], [-3.059, 5.336, -7.259], [-6.17, -0.019, -7.262], [-1.514, 2.65, -7.228], [-3.097, -0.009, -7.224], [-6.157, -5.321, -7.212], [-4.626, 2.683, -7.164], [-4.616, -2.658, -5.39], [-6.16, -0.006, -5.363], [-3.088, -0.011, -5.34], [-4.623, 2.671, -5.306], [-0.004, 0.003, -5.335], [-1.526, 2.66, -5.342], [-3.067, 5.332, -5.361], [-6.144, -3.549, -4.716], [-1.537, 4.438, -4.717], [-4.623, -0.894, -4.72], [-6.16, 1.771, -4.709], [-1.541, -0.89, -4.713], [-3.074, 1.773, -4.712], [-4.616, 4.455, -4.72], [-6.153, -3.553, -2.831], [-1.538, 4.441, -2.831], [-4.615, -0.888, -2.831], [-6.153, 1.776, -2.831], [-1.538, -0.888, -2.831], [-3.077, 1.776, -2.831], [-4.615, 4.441, -2.831], [-1.538, 0.888, -2.204], [-3.077, 3.553, -2.204], [-6.153, -1.776, -2.204], [-1.538, 6.217, -2.204], [-3.077, -1.776, -2.204], [-4.615, 0.888, -2.204], [-6.153, 3.553, -2.204], [-1.538, 0.888, -0.317], [-3.077, 3.553, -0.317], [-6.153, -1.776, -0.317], [-1.538, 6.217, -0.317], [-3.077, -1.776, -0.317], [-4.615, 0.888, -0.317], [-6.153, 3.553, -0.317], [-4.615, -2.664, 0.314], [-6.153, 0.0, 0.314], [-3.077, 0.0, 0.314], [-4.615, 2.664, 0.314], [0.0, 0.0, 0.314], [-1.538, 2.664, 0.314], [-3.077, 5.329, 0.314], [-4.615, -2.664, 2.206], [-6.153, 0.0, 2.206], [-3.077, 0.0, 2.206], [-4.615, 2.664, 2.206], [0.0, 0.0, 2.206], [-1.538, 2.664, 2.206], [-3.077, 5.329, 2.206], [-1.538, 0.888, 2.831], [-3.077, 3.553, 2.831], [-6.153, -1.776, 2.831], [-1.538, 6.217, 2.831], [-3.077, -1.776, 2.831], [-4.615, 0.888, 2.831], [-6.153, 3.553, 2.831], [-1.538, 0.889, 4.728], [-3.075, 3.553, 4.728], [-6.154, -1.776, 4.728], [-1.538, 6.218, 4.728], [-3.077, -1.776, 4.727], [-4.615, 0.889, 4.728], [-6.153, 3.552, 4.728], [-6.153, -3.553, 5.343], [-1.538, 4.442, 5.343], [-4.616, -0.888, 5.341], [-6.153, 1.776, 5.346], [-1.538, -0.887, 5.34], [-3.078, 1.776, 5.343], [-4.614, 4.441, 5.34], [-4.613, 4.443, 7.243], [-1.54, -0.885, 7.244], [-4.616, -0.889, 7.244], [-6.15, -3.553, 7.249], [-3.079, 1.776, 7.249], [-1.538, 4.446, 7.249], [-6.154, 1.778, 7.253], [-3.08, -0.004, 7.856], [-3.08, 5.336, 7.856], [-4.608, -2.663, 7.856], [-1.538, 2.666, 7.857], [-1.543, 7.991, 7.866], [-4.616, 2.672, 7.866], [-6.148, -0.0, 7.866], [-1.542, 2.666, 9.752], [-3.091, 5.347, 9.769], [-3.088, -0.018, 9.77], [-4.597, -2.661, 9.769], [-1.552, 7.989, 9.773], [-4.617, 2.679, 9.773], [-6.146, -0.006, 9.774], [-6.127, -3.548, 10.333], [-3.09, 1.752, 10.334], [-1.558, 4.465, 10.335], [-6.155, 1.777, 10.359], [-1.562, -0.885, 10.399], [-4.608, -0.907, 10.4], [-4.604, 4.46, 10.4], [-1.538, 2.664, 12.242], [-0.03, 0.014, 12.347], [-6.148, -0.034, 12.351], [-4.589, 2.687, 12.351], [-3.159, 0.045, 12.514], [-4.612, -2.755, 12.521], [-3.001, 5.385, 12.522], [-1.775, 4.047, 14.26], [-2.628, 1.776, 14.259], [-6.384, -3.161, 14.264], [-6.322, 3.136, 14.294], [-4.897, 1.238, 14.295], [-7.247, 0.951, 14.296], [-1.208, -0.094, 15.1], [-5.482, -1.0, 15.115], [-4.097, 3.752, 15.109], [-3.602, 0.881, 16.547], [-2.046, 5.323, 16.538], [-5.123, -3.574, 16.556], [-6.167, 1.794, 16.578], [-3.08, -1.754, 16.791], [-1.543, 2.678, 16.553], [-5.685, -0.888, 17.999], [-4.074, 3.556, 17.983], [-1.023, 0.005, 17.964], [-4.894, 1.317, 18.802], [-3.304, 5.762, 18.921], [-6.424, -3.09, 18.849], [-7.206, 0.871, 18.9], [-4.106, -2.662, 18.866], [-2.551, 1.78, 18.815], [-6.438, 3.105, 19.704], [-3.31, -0.449, 19.759], [-1.812, 4.005, 19.888]]}, "structure_relaxed_in_r2scan": {"lattice_angstrom": [[-1.538, 7.993, 0.0], [-6.153, -5.329, 0.0], [-2.919, -0.25, 34.773]], "species": ["Ta", "Ta", "Ta", "Ta", "Ta", "Ta", "Ta", "Ta", "Ta", "Si", "Co", "Co", "Co", "Co", "Co", "Co", "Si", "Si", "Si", "Si", "Si", "Si", "Si", "C", "C", "C", "C", "C", "C", "C", "Si", "Si", "Si", "Si", "Si", "Si", "Si", "C", "C", "C", "C", "C", "C", "C", "Si", "Si", "Si", "Si", "Si", "Si", "Si", "C", "C", "C", "C", "C", "C", "C", "Si", "Si", "Si", "Si", "Si", "Si", "Si", "C", "C", "C", "C", "C", "C", "C", "Si", "Si", "Si", "Si", "Si", "Si", "Si", "C", "C", "C", "C", "C", "C", "C", "Si", "Si", "Si", "Si", "Si", "Si", "Si", "C", "C", "C", "C", "C", "C", "C", "Si", "Si", "Si", "Si", "Si", "Si", "Si", "C", "C", "C", "C", "C", "C", "C", "Si", "Si", "Si", "Si", "Si", "Si", "Si", "C", "C", "C", "C", "C", "C", "C", "Si", "Si", "Si", "Si", "Si", "Si", "Si", "Ta", "Ta", "Ta", "Ta", "Ta", "Ta", "Ta", "Co", "Co", "Co", "Co", "Co", "Co", "Ta", "Ta", "Ta", "Ta", "Ta", "Ta", "Ta", "Ta", "Ta", "Ta", "Ta", "Ta", "Co", "Co", "Co", "Co", "Co", "Co", "Ta", "Ta", "Ta"], "cartesian_positions_angstrom": [[-0.995, 2.434, -13.876], [-2.404, -1.876, -13.762], [-4.491, -3.818, -13.766], [-1.46, 5.122, -13.634], [-2.987, 0.704, -13.567], [-5.543, 1.609, -13.496], [-3.291, 3.328, -12.19], [-0.392, -0.19, -12.122], [-5.958, -2.064, -11.649], [-3.472, -2.708, -11.637], [-3.074, -0.62, -11.328], [-6.518, 0.287, -11.215], [-4.365, 1.231, -11.219], [-5.889, 3.369, -11.123], [-1.79, 1.648, -11.119], [-2.851, 5.599, -11.116], [-1.633, 4.237, -9.872], [-4.74, -0.627, -9.838], [-6.066, -3.849, -9.804], [-1.57, -0.612, -9.752], [-4.249, 4.188, -9.68], [-6.079, 1.785, -9.689], [-3.23, 2.044, -9.571], [-4.636, -0.858, -7.929], [-1.545, 4.403, -7.927], [-6.139, -3.585, -7.899], [-1.553, -0.85, -7.87], [-4.597, 4.455, -7.846], [-6.16, 1.777, -7.825], [-3.095, 1.78, -7.753], [-4.618, -2.647, -7.31], [-3.061, 5.341, -7.27], [-6.17, -0.018, -7.262], [-1.52, 2.651, -7.241], [-3.101, -0.003, -7.229], [-6.161, -5.323, -7.218], [-4.627, 2.683, -7.172], [-4.617, -2.658, -5.379], [-6.162, -0.005, -5.356], [-3.088, -0.008, -5.335], [-4.626, 2.671, -5.304], [-0.005, 0.0, -5.331], [-1.53, 2.662, -5.343], [-3.067, 5.333, -5.36], [-6.147, -3.549, -4.724], [-1.539, 4.439, -4.723], [-4.624, -0.893, -4.726], [-6.163, 1.771, -4.714], [-1.543, -0.89, -4.719], [-3.076, 1.774, -4.719], [-4.618, 4.455, -4.727], [-6.153, -3.553, -2.831], [-1.538, 4.441, -2.831], [-4.615, -0.888, -2.831], [-6.153, 1.776, -2.831], [-1.538, -0.888, -2.831], [-3.077, 1.776, -2.831], [-4.615, 4.441, -2.831], [-1.538, 0.888, -2.204], [-3.077, 3.553, -2.204], [-6.153, -1.776, -2.204], [-1.538, 6.217, -2.204], [-3.077, -1.776, -2.204], [-4.615, 0.888, -2.204], [-6.153, 3.553, -2.204], [-1.538, 0.888, -0.317], [-3.077, 3.553, -0.317], [-6.153, -1.776, -0.317], [-1.538, 6.217, -0.317], [-3.077, -1.776, -0.317], [-4.615, 0.888, -0.317], [-6.153, 3.553, -0.317], [-4.615, -2.664, 0.314], [-6.153, 0.0, 0.314], [-3.077, 0.0, 0.314], [-4.615, 2.664, 0.314], [0.0, 0.0, 0.314], [-1.538, 2.664, 0.314], [-3.077, 5.329, 0.314], [-4.615, -2.664, 2.206], [-6.153, 0.0, 2.206], [-3.077, 0.0, 2.206], [-4.615, 2.664, 2.206], [0.0, 0.0, 2.206], [-1.538, 2.664, 2.206], [-3.077, 5.329, 2.206], [-1.538, 0.888, 2.831], [-3.077, 3.553, 2.831], [-6.153, -1.776, 2.831], [-1.538, 6.217, 2.831], [-3.077, -1.776, 2.831], [-4.615, 0.888, 2.831], [-6.153, 3.553, 2.831], [-1.54, 0.891, 4.721], [-3.075, 3.554, 4.721], [-6.154, -1.778, 4.721], [-1.536, 6.217, 4.723], [-3.077, -1.776, 4.721], [-4.616, 0.892, 4.723], [-6.156, 3.551, 4.723], [-6.155, -3.554, 5.35], [-1.536, 4.441, 5.35], [-4.618, -0.886, 5.341], [-6.154, 1.777, 5.356], [-1.536, -0.885, 5.341], [-3.078, 1.78, 5.35], [-4.616, 4.438, 5.341], [-4.614, 4.437, 7.227], [-1.536, -0.883, 7.225], [-4.621, -0.887, 7.226], [-6.154, -3.553, 7.248], [-3.079, 1.78, 7.245], [-1.537, 4.443, 7.246], [-6.154, 1.778, 7.259], [-3.08, -0.008, 7.846], [-3.085, 5.338, 7.848], [-4.605, -2.661, 7.85], [-1.54, 2.667, 7.88], [-1.545, 7.993, 7.884], [-4.613, 2.671, 7.884], [-6.15, -0.003, 7.884], [-1.539, 2.669, 9.773], [-3.097, 5.354, 9.721], [-3.086, -0.024, 9.716], [-4.586, -2.657, 9.726], [-1.551, 7.996, 9.786], [-4.606, 2.674, 9.787], [-6.148, -0.007, 9.785], [-6.102, -3.526, 10.371], [-3.08, 1.715, 10.379], [-1.588, 4.483, 10.375], [-6.152, 1.78, 10.386], [-1.585, -0.893, 10.428], [-4.585, -0.914, 10.426], [-4.599, 4.48, 10.426], [-1.534, 2.678, 12.252], [-0.038, 0.009, 12.331], [-6.143, -0.028, 12.333], [-4.582, 2.687, 12.339], [-3.161, 0.003, 12.634], [-4.598, -2.74, 12.591], [-3.038, 5.408, 12.615], [-1.654, 4.04, 14.258], [-2.663, 1.859, 14.278], [-6.424, -3.277, 14.264], [-6.304, 3.102, 14.306], [-4.906, 1.238, 14.324], [-7.223, 0.964, 14.313], [-1.277, -0.158, 15.039], [-5.422, -1.045, 15.043], [-4.094, 3.814, 15.052], [-3.592, 0.867, 16.55], [-2.043, 5.313, 16.532], [-5.127, -3.582, 16.522], [-6.152, 1.8, 16.597], [-3.078, -1.743, 16.751], [-1.542, 2.682, 16.529], [-5.704, -0.897, 18.009], [-4.042, 3.584, 17.97], [-1.015, -0.017, 17.943], [-4.87, 1.328, 18.791], [-3.294, 5.741, 18.948], [-6.407, -3.108, 18.81], [-7.194, 0.875, 18.893], [-4.089, -2.664, 18.844], [-2.536, 1.795, 18.773], [-6.409, 3.103, 19.689], [-3.31, -0.45, 19.721], [-1.81, 3.975, 19.917]]}}], "notes_on_the_results": {"notes": ["the search could add or remove atoms at the chemical potentials given, as if from a reservoir, and the interface energy includes what that gained; had the two crystals been their only source, with pure elements left over, the same cells would give 2.26 J/m², or less if those elements reacted in turn"]}, "run_times": ["structure search with the learned potential PET-MAD (169 atoms): 662 s on 16 vCPUs (AMD EPYC).", "r²SCAN relaxation in our DFT code (169 atoms): 739 s on 16 vCPUs (Intel Xeon).", "r²SCAN single point in our DFT code (169 atoms): 1,042 s on 16 vCPUs (Intel Xeon)."]}